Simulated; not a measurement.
{"formula": "BaSr2LaPt", "space_group": "P4/mmm", "property": "plasma frequency and Fermi velocity", "method": {"name": "r²SCAN", "program": "The DFT code and BoltzTraP2 26.3.1", "known_error": "In our tests on 28 metals, its plasma frequencies missed the measured ones by 13% in the median and were mostly too high, most of all in the magnets Fe and FeSn, at 1.7 and 2.6 times the measured."}, "notes": ["BoltzTraP2 interpolated the bands from 612 irreducible k-points. The sums over the Fermi surface are at 300 K, without spin–orbit coupling. The plasma frequency is Drude's, unscreened. All electrons are taken to have one mean free path λ, which isn't calculated. Correlations that make electrons heavier are left out."], "values": {"plasma_frequency_eV": 2.27, "rms_fermi_velocity_1e5_m_per_s": 3.41, "resistivity_times_mean_free_path_1e-16_ohm_m2": 34.3, "lowest_plasma_frequency_eV": 2.15, "highest_plasma_frequency_eV": 2.48, "resistivity_times_mean_free_path_along_best_axis_1e-16_ohm_m2": 27.0, "resistivity_times_mean_free_path_along_worst_axis_1e-16_ohm_m2": 39.7}, "structure": {"cell": {"a": 6.216, "c": 5.665}, "sites": [["Ba", "1a", 0, 0, 0], ["Sr", "2e", 0, 0.5, 0.5], ["La", "1c", 0.5, 0.5, 0], ["Pt", "1d", 0.5, 0.5, 0.5]], "relaxed_in": "r²SCAN", "starting_structure": "a calculated one from the Alexandria database"}, "ground_state": {"method": "r²SCAN", "program": "dft", "energy_above_hull_meV_per_atom": 72, "magnetic_order": "none"}, "notes_on_the_results": {"notes": ["The plasma frequency is 2.15 eV in the ab plane and 2.48 along c, with a root mean square of 2.27. On their own k-mesh, these sums have 0.74 states per eV and atom at the Fermi level.", "The resistivity times λ is 39.7 × 10⁻¹⁶ Ω m² in the ab plane and 27.0 along c, with a harmonic mean of 34.3."]}, "run_times": {"this_property": ["r²SCAN single point with band energies, 2 runs (5 atoms, 200 k-points): 12 s (bands at 45 k-points) and 13 s (bands at 105 k-points) on 4 vCPUs (AMD EPYC).", "r²SCAN single point with band energies, 5 runs (5 atoms, 200 k-points): from 7 s (bands at 245 k-points) to 11 s (bands at 320 k-points) on 16 vCPUs (AMD EPYC), summing to 44 s.", "BoltzTraP2, band interpolation and Boltzmann transport, 4 runs (5 atoms): from 2 s (5 bands, 105 irreducible k-points) to 5 s (5 bands, 612 irreducible k-points) on 4 vCPUs (AMD EPYC), summing to 13 s.", "Together these used 14 vCPU-minutes."]}}